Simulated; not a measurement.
{"formula": "CePdZn", "space_group": "P-62m", "property": "magnetic ordering temperature, exchange couplings and magnons", "method": {"name": "r²SCAN linear response, with a classical Monte Carlo", "program": "The DFT code and UppASD 6.0.2"}, "notes": ["The spins are turned slightly, with all the electrons free to relax, and the energy is mapped on E = −Σ J e·e over pairs of unit vectors, so a positive J favours parallel spins.", "The response is on a k-mesh of 252 points, with 192 empty bands and a smearing of 0.1 eV.", "The Curie–Weiss temperature is much rougher than an ordering temperature, and can have the wrong sign where couplings compete.", "The remaining notes are on the crystal's structure and ground state.", "A real form can lie above another if it is made at high pressure or temperature. DFT can also misrank two forms, as r²SCAN puts rutile above anatase, and hcp Co above bcc.", "r²SCAN leaves the 4f electron of trivalent Ce at the Fermi level, which can make an insulator a metal. A partly filled 4f shell has several states in r²SCAN, and a calculation can end in one that is up to 0.1 eV per atom above the lowest.", "r²SCAN can give a metal moments that are too large, or that the real one lacks, and can choose the wrong order."], "caution": "Some of these results are doubtful; see the notes after them.", "values": {"neel_temperature_K": null}, "structure": {"cell": {"a": 7.375, "c": 4.006}, "sites": [["Ce", "3f", 0.4124, 0, 0], ["Pd", "1a", 0, 0, 0], ["Pd", "2d", "1/3", "2/3", 0.5], ["Zn", "3g", 0.7641, 0, 0.5]], "relaxed_in": "r²SCAN", "starting_structure": "a calculated one from the Materials Project"}, "ground_state": {"method": "r²SCAN", "program": "dft", "energy_above_hull_meV_per_atom": 14, "magnetic_order": "antiferromagnetic", "kind_of_order_is_decided_in_this_method": false}, "notes_on_the_results": {"notes": ["Because of the f moments of Ce, none of the figures below is given as a value.", "In this calculation it is a metal. Its spins are Ce 1.08 μB, with what they induce around them. Spin–orbit coupling is left out, and the functional describes the f moments of Ce badly, so what follows may be far from the truth.", "The chief couplings in meV, each with the first atom's number of such neighbours and how their spins lie: Ce–Ce +0.40 to +2.71 (4 at 3.85 Å, 33% opposed), +0.47 (1.33 at 4.01 Å, parallel), +0.19 (0.667 at 4.01 Å, parallel), +0.26 (0.667 at 5.27 Å, parallel), +0.07 (0.667 at 5.27 Å, opposed), −0.05 (0.667 at 5.27 Å, opposed), +0.34 (4 at 5.56 Å, parallel), +0.16 (1.33 at 5.56 Å, parallel), +0.05 (2.67 at 5.56 Å, opposed), 0.00 to +0.15 (6 at 7.38 Å, 67% opposed), −0.09 to −0.04 (12 at 8.39 Å, 67% opposed).", "All of one atom's couplings add up to: Ce +7.14 meV. In such a sum each counts as positive where it favours this order. The model fades them out between 7 and 14 Å, and each sum is of the faded ones, though the chief couplings are given whole. Pairs that the crystal's symmetry relates have different couplings in this order, which no Heisenberg model on a rigid lattice would give. The couplings are therefore averaged for all but the magnons, and then add up to: Ce +3.29 meV. In the model, parallel spins lie 1.7 meV per spin below this order, with the structure held.", "Cooled in UppASD, the model ends in a spiral or canted state, 1.8 meV per spin below this order. That gain is 52.8% of the cooled state's energy. In that state the Ce–Ce pairs at 3.85 Å that are opposed in this order have a mean cosine of +1.00, and the Ce–Ce pairs at 5.56 Å that are opposed in this order have a mean cosine of +0.50.", "In a classical Monte Carlo (UppASD) the cooled state orders at 16 K, against 27 K in mean field. That state isn't the collinear order that was calculated. Couplings from small turns may not hold so far from the calculated order, so they suggest only that turning some spins would lower it. Moments this small change their size as they turn, which the model leaves out, so the temperatures may be wrong by a factor of two or more. The Curie–Weiss temperature is +26 K.", "The remaining notes are on the crystal's structure and ground state.", "The crystal lies 14 meV per atom above another structure of this formula, one from the Materials Project in space group Pnma.", "The magnetic order is undecided, since the lowest states are too close to rank with confidence."]}, "run_times": {"this_property": ["r²SCAN single point (18 atoms, 48 k-points, spin-polarised, light settings): 11 min on 16 vCPUs (AMD EPYC).", "r²SCAN single point with exchange couplings (18 atoms, 252 k-points, spin-polarised): 74 min on 32 vCPUs (AMD EPYC).", "UppASD, classical Heisenberg Monte Carlo temperature scan with the model's ground state and spin waves (6 spins and 534 couplings per cell, supercells of some thousands of spins): 52 s on 16 vCPUs (AMD EPYC).", "Together these used 43 vCPU-hours."]}}